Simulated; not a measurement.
{"material": "YIr on Si(111)", "family": "metallic compounds on silicon and germanium", "design": {"semiconductor": "Si", "face": "(111)", "contact": "YIr"}, "name": "YIr on Si(111)", "semiconductor": "Si", "semiconductor_face": "(111)", "contact": "YIr", "contact_structure": "relaxed from COD 1523282", "contact_space_group": "Pm-3m", "spin": "none, so any magnetic order is left out", "terminating_element": null, "segregated_element": null, "method": "Periodic cells of alternating semiconductor and contact, each with two interfaces and its own orientation of the contact, which takes the strain. The learned potential PET-MAD chose each cell's endings and arrangement. Our DFT code then relaxed all but the semiconductor's middle in r²SCAN (PAW, 480 eV). A barrier joins r²SCAN's Fermi level to the bulk's HSE06 band edges through the electrostatic potential in that middle, with spin–orbit coupling in the valence edge. It and the interface energy are means of the cell's two interfaces. The interface energy is against the bulk semiconductor and the strained contact, whose strain energy is the learned potential's, at the chemical potentials given, which are in the middle of any range that is left free, and against the pure element for any added atoms. That with no reservoir has each cell at the potentials that favour it least, of those that the two crystals allow. A relaxation has settled once its forces are under 0.12 eV/Å and the next step promises under 0.03 eV, or once they are under 0.35 eV/Å and two steps have gained under 0.03 eV.", "check_against_measurements": {"summary": "This method failed its comparison with measurements on such contacts. Against published barriers of 12 compound contacts on Si and Ge, half of them sputtered nitrides and most with one reading, it was 0.30 eV off (root mean square). The difference between two contacts was 0.36 eV off, which is worse than the 0.26 eV of predicting none, and had the right sign in only 7 of 18 pairs that differ by 0.2 eV or more. Three of the nitrides, including the worst miss, had an amorphous layer at the interface, which the calculation lacks, but it fails without them too. SiGe and interface energies are unchecked. So these values are this method's, and aren't known to be a real contact's.", "properties": {}}, "notes": ["every interface is clean and at 0 K; the search lets the outer 3 to 4 Å of each crystal mix, which for a reactive metal can take up most or all of the contact, as that may be only 11 Å thick", "the search is short and can miss the lowest arrangement, and the barriers have no image lowering or band bending", "the k-mesh is shifted to leave out the zone's centre, so states at a band's very edge aren't sampled; a negative barrier means that the Fermi level lies in the band, and its size is rough", "VASP supplied the band edges' small steps from the k-mesh to the true extrema, and the spin–orbit shift"], "caution": "Some of these results are doubtful; see the notes after them.", "electron_barrier_eV": 0.3, "hole_barrier_eV": 0.82, "hse06_band_gap_eV": 1.12, "interface_energy_J_per_m2": -0.52, "interface_energy_with_no_reservoir_J_per_m2": -0.38, "values_are": "means over the cells", "cells_without_a_result": 0, "barrier_standard_error_eV": 0.16, "barrier_standard_error_is": "from the difference between a cell's two interfaces", "chemical_potentials_against_the_elements_eV": {"Si": 0.0, "Y": -0.88, "Ir": -0.88}, "cells": [{"contact_face": "(210)", "contact_strains_percent": [0.7, -2.5], "area_angstrom2": 51.3, "formula": "Ir19Si59Y18", "electron_barrier_eV": 0.3, "hole_barrier_eV": 0.82, "interface_energy_J_per_m2": -0.52, "rough_electron_barriers_at_the_semiconductors_upper_and_lower_faces_from_the_field_in_its_middle_eV": [0.46, 0.15], "depth_of_the_deepest_atom_whose_bonding_differs_from_the_bulks_angstrom": 4.0, "k_mesh": [4, 4, 1], "largest_force_eV_per_angstrom": 0.127, "relaxation_settled": true, "thickest_mixed_layer_angstrom": 3.7, "contact_atoms": 37, "contact_atoms_over_3.6_angstrom_from_the_semiconductors": 14, "structure_from_the_learned_potential": {"lattice_angstrom": [[0.0, 6.662, 0.0], [-7.693, 0.0, 0.0], [3.064, 2.852, 37.178]], "species": ["Ir", "Ir", "Y", "Y", "Ir", "Y", "Y", "Ir", "Si", "Si", "Ir", "Ir", "Si", "Si", "Si", "Si", "Si", "Y", "Si", "Si", "Si", "Si", "Si", "Si", "Si", "Si", "Si", "Si", "Si", "Si", "Si", "Si", "Si", "Si", "Si", "Si", "Si", "Si", "Si", "Si", "Si", "Si", "Si", "Si", "Si", "Si", "Si", "Si", "Si", "Si", "Si", "Si", "Si", "Si", "Si", "Si", "Si", "Si", "Si", "Si", "Si", "Si", "Si", "Si", "Si", "Si", "Ir", "Si", "Y", "Y", "Ir", "Si", "Ir", "Ir", "Y", "Ir", "Si", "Si", "Y", "Y", "Ir", "Ir", "Y", "Y", "Ir", "Ir", "Y", "Y", "Ir", "Ir", "Y", "Y", "Ir", "Ir", "Y", "Y"], "cartesian_positions_angstrom": [[-6.351, 6.384, -15.944], [-6.297, 3.074, -15.852], [-0.973, 1.313, -15.295], [-0.782, 4.638, -15.045], [-3.282, 3.225, -13.979], [-5.379, 5.342, -13.524], [-6.123, 2.027, -13.122], [-0.57, 0.197, -12.72], [-1.371, 2.466, -12.703], [-2.421, 5.172, -12.709], [-3.492, 0.66, -12.564], [-0.086, 4.325, -11.84], [-3.803, 2.95, -11.645], [-6.967, 6.386, -10.772], [-4.626, 6.362, -10.699], [-5.75, 3.988, -10.658], [-1.952, 3.838, -10.486], [-1.914, 0.883, -10.286], [-5.744, 3.369, -8.336], [-7.597, 6.609, -8.32], [-3.931, 6.603, -8.313], [-1.906, 3.351, -8.201], [-5.764, 1.154, -7.48], [-1.917, 1.06, -7.463], [-7.647, 4.422, -7.448], [-3.857, 4.42, -7.44], [-5.77, 1.11, -5.104], [0.0, 4.442, -5.104], [-1.923, 1.11, -5.104], [-3.846, 4.442, -5.104], [-3.846, 2.221, -4.318], [-5.77, 5.552, -4.318], [0.0, 2.221, -4.318], [-1.923, 5.552, -4.318], [-3.846, 2.221, -1.963], [-5.77, 5.552, -1.963], [0.0, 2.221, -1.963], [-1.923, 5.552, -1.963], [-1.923, 3.331, -1.178], [-3.846, 6.662, -1.178], [-5.77, 3.331, -1.178], [0.0, 6.662, -1.178], [-1.923, 3.331, 1.178], [-3.846, 6.662, 1.178], [-5.77, 3.331, 1.178], [0.0, 6.662, 1.178], [0.0, 4.442, 1.963], [-1.923, 1.11, 1.963], [-3.846, 4.442, 1.963], [-5.77, 1.11, 1.963], [0.0, 4.442, 4.318], [-1.923, 1.11, 4.318], [-3.846, 4.442, 4.318], [-5.77, 1.11, 4.318], [-5.77, 5.552, 5.104], [0.0, 2.221, 5.104], [-1.923, 5.552, 5.104], [-3.846, 2.221, 5.104], [-0.014, 2.133, 7.398], [-5.744, 5.524, 7.406], [-1.981, 5.502, 7.495], [-3.798, 2.138, 7.546], [-5.81, 3.312, 8.142], [0.037, 6.614, 8.214], [-3.947, 6.558, 8.509], [-1.814, 3.27, 8.455], [-7.441, 2.818, 9.863], [-6.746, 0.602, 10.435], [-1.669, 5.499, 10.453], [-4.105, 2.411, 10.579], [-4.657, 6.127, 10.742], [-6.32, 4.443, 11.019], [-7.22, 6.052, 12.419], [-3.381, 4.568, 12.551], [-0.825, 2.295, 12.601], [-3.299, 0.552, 12.675], [-1.58, 5.829, 13.418], [-3.495, 2.584, 13.643], [-5.67, 0.862, 14.355], [-5.74, 4.274, 14.296], [-0.173, 5.892, 15.292], [-0.079, 2.569, 15.312], [-2.437, 4.231, 15.85], [-2.431, 0.894, 15.846], [-4.813, 5.885, 16.631], [-4.73, 2.577, 16.509], [-7.076, 4.217, 17.567], [-7.058, 0.909, 17.533], [-1.678, 5.889, 18.243], [-1.696, 2.583, 18.261], [-3.984, 4.233, 18.925], [-3.978, 0.893, 18.944], [-6.343, 5.921, 19.82], [-6.344, 2.514, 19.804], [-1.038, 4.235, 20.758], [-0.928, 0.905, 20.598]]}, "structure_relaxed_in_r2scan": {"lattice_angstrom": [[0.0, 6.662, 0.0], [-7.693, 0.0, 0.0], [2.982, 2.82, 37.144]], "species": ["Ir", "Ir", "Y", "Y", "Ir", "Y", "Y", "Ir", "Si", "Si", "Ir", "Ir", "Si", "Si", "Si", "Si", "Si", "Y", "Si", "Si", "Si", "Si", "Si", "Si", "Si", "Si", "Si", "Si", "Si", "Si", "Si", "Si", "Si", "Si", "Si", "Si", "Si", "Si", "Si", "Si", "Si", "Si", "Si", "Si", "Si", "Si", "Si", "Si", "Si", "Si", "Si", "Si", "Si", "Si", "Si", "Si", "Si", "Si", "Si", "Si", "Si", "Si", "Si", "Si", "Si", "Si", "Ir", "Si", "Y", "Y", "Ir", "Si", "Ir", "Ir", "Y", "Ir", "Si", "Si", "Y", "Y", "Ir", "Ir", "Y", "Y", "Ir", "Ir", "Y", "Y", "Ir", "Ir", "Y", "Y", "Ir", "Ir", "Y", "Y"], "cartesian_positions_angstrom": [[-6.266, 6.409, -15.909], [-6.245, 3.076, -15.825], [-0.905, 1.35, -15.291], [-0.742, 4.679, -15.067], [-3.236, 3.166, -13.959], [-5.347, 5.245, -13.548], [-6.084, 1.967, -13.104], [-0.657, 0.255, -12.702], [-1.282, 2.517, -12.65], [-2.363, 5.104, -12.669], [-3.516, 0.539, -12.523], [-0.011, 4.367, -11.894], [-3.769, 2.892, -11.659], [-7.03, 6.407, -10.774], [-4.686, 6.252, -10.678], [-5.697, 3.97, -10.69], [-1.916, 3.785, -10.537], [-1.992, 0.864, -10.289], [-5.742, 3.368, -8.364], [-7.638, 6.635, -8.328], [-3.97, 6.599, -8.297], [-1.904, 3.354, -8.234], [-5.799, 1.158, -7.48], [-1.947, 1.06, -7.453], [-7.647, 4.434, -7.46], [-3.857, 4.412, -7.441], [-5.77, 1.11, -5.104], [0.0, 4.442, -5.104], [-1.923, 1.11, -5.104], [-3.846, 4.442, -5.104], [-3.846, 2.221, -4.318], [-5.77, 5.552, -4.318], [0.0, 2.221, -4.318], [-1.923, 5.552, -4.318], [-3.846, 2.221, -1.963], [-5.77, 5.552, -1.963], [0.0, 2.221, -1.963], [-1.923, 5.552, -1.963], [-1.923, 3.331, -1.178], [-3.846, 6.662, -1.178], [-5.77, 3.331, -1.178], [0.0, 6.662, -1.178], [-1.923, 3.331, 1.178], [-3.846, 6.662, 1.178], [-5.77, 3.331, 1.178], [0.0, 6.662, 1.178], [0.0, 4.442, 1.963], [-1.923, 1.11, 1.963], [-3.846, 4.442, 1.963], [-5.77, 1.11, 1.963], [0.0, 4.442, 4.318], [-1.923, 1.11, 4.318], [-3.846, 4.442, 4.318], [-5.77, 1.11, 4.318], [-5.77, 5.552, 5.104], [0.0, 2.221, 5.104], [-1.923, 5.552, 5.104], [-3.846, 2.221, 5.104], [0.048, 2.145, 7.409], [-5.705, 5.53, 7.411], [-1.935, 5.493, 7.493], [-3.742, 2.137, 7.549], [-5.75, 3.332, 8.172], [0.07, 6.611, 8.205], [-3.899, 6.562, 8.486], [-1.788, 3.26, 8.46], [-7.379, 2.792, 9.847], [-6.718, 0.566, 10.448], [-1.636, 5.484, 10.472], [-4.109, 2.389, 10.577], [-4.636, 6.116, 10.689], [-6.264, 4.406, 11.082], [-7.232, 6.018, 12.409], [-3.413, 4.547, 12.556], [-0.817, 2.302, 12.578], [-3.259, 0.531, 12.643], [-1.582, 5.771, 13.433], [-3.506, 2.545, 13.588], [-5.69, 0.812, 14.357], [-5.781, 4.216, 14.334], [-0.176, 5.855, 15.305], [-0.116, 2.521, 15.307], [-2.48, 4.193, 15.848], [-2.46, 0.856, 15.834], [-4.85, 5.854, 16.612], [-4.779, 2.528, 16.537], [-7.115, 4.186, 17.557], [-7.087, 0.878, 17.52], [-1.693, 5.855, 18.236], [-1.721, 2.537, 18.232], [-3.998, 4.202, 18.898], [-3.991, 0.864, 18.926], [-6.35, 5.889, 19.771], [-6.359, 2.507, 19.794], [-1.05, 4.204, 20.72], [-0.94, 0.872, 20.564]]}}], "notes_on_the_results": {"notes": ["in its cell the two crystals have mixed, so the interface isn't abrupt: the barrier there is that of the mixed layer found, and not of the contact's own crystal and face, and the interface energy includes the heat of that reaction, as far as this thin cell and short search let it go", "the search could add or remove atoms at the chemical potentials given, as if from a reservoir, and the interface energy includes what that gained; had the two crystals been their only source, with pure elements left over, the same cells would give −0.38 J/m², or less if those elements reacted in turn"]}, "run_times": ["structure search with the learned potential PET-MAD, 5 runs (96 to 177 atoms): 499 to 849 s each on 16 vCPUs (AMD EPYC).", "r²SCAN relaxation in our DFT code (96 atoms): 112 s on 16 vCPUs (AMD EPYC).", "r²SCAN single point in our DFT code (96 atoms): 329 s on 16 vCPUs (Intel Xeon)."]}